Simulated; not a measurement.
{"formula": "Ti5Si", "space_group": "Cmmm", "property": "relaxed structure and formation energy", "method": {"name": "r²SCAN", "program": "dft", "known_error": "On alloys and other crystals with few anions or none in our tests, it missed measured formation enthalpies by 0.05 eV per atom and volumes by 1.5% on average. Its competing phases and elements may have used one too. Put on one zero, their energies agreed within 0.13 meV per atom in nine of ten, but about one magnetic run in fifty ended in another state."}, "notes": ["A learned potential took the relaxation's first steps, and DFT finished it. No distortion of lower symmetry was looked for, except any that an order of spins or orbitals brings, so the crystal may be unstable against one.", "The hull is built from a list of measured and predicted phases of these elements, in the same method. Most of those were relaxed by a learned potential and then loosely by DFT, which in a few left the potential's cell as it was.", "In our tests the cohesive energies of 22 transition metals missed by 0.4 eV per atom on average, and a compound carries its elements' errors in proportion.", "The states at the Fermi level are averaged over about 0.1 eV.", "A label such as Ti1 counts that element's sites, in the structure's order.", "The formation energy is relative to ω-Ti (lower in r²SCAN than its usual form) and diamond Si."], "caution": "Some of these results are doubtful; see the notes after them.", "values": {"formation_energy_eV_per_atom": -0.282, "energy_above_hull_meV_per_atom": 75, "cohesive_energy_eV_per_atom": 4.96, "band_gap_eV": 0.0, "states_at_fermi_level_per_eV_per_atom": 0.73, "unenhanced_sommerfeld_coefficient_mJ_per_K2_per_mol_of_atoms": 1.73, "density_g_per_cm3": 4.56, "volume_Å3_per_atom": 16.24, "magnetic_order": "antiferromagnetic", "kind_of_order_is_decided_in_this_method": true, "net_moment_μB_per_formula_unit": 0.0, "dimensions_of_bonding": 3, "is_polar": false, "nearest_neighbours_Å": {"Ti–Si": 2.73, "Ti–Ti": 2.73}, "neighbours": {"Ti1": "4 Si at 2.73 Å and 8 Ti (4 at 2.81 and 4 at 2.88 Å) [cuboctahedron]", "Ti2": "10 Ti at 2.73 to 3.17 Å and 2 Si at 2.79 Å [cuboctahedron]", "Ti3": "10 Ti at 2.73 to 3.06 Å and 2 Si at 2.89 Å [cuboctahedron]", "Si": "12 Ti (4 at 2.73, 4 at 2.79 and 4 at 2.89 Å) [cuboctahedron]"}, "shortest_distances_of_other_pairs_Å": {"Si–Si": 3.83}, "lowest_mixture_of_other_formulas": [{"formula": "Ti2Si", "space_group": "I4/mcm", "share_of_atoms": 0.5, "formation_energy_eV_per_atom": -0.714, "structure_is_by_analogy": true}, {"formula": "Ti", "share_of_atoms": 0.5}], "energy_above_that_mixture_meV_per_atom": 75}, "structure": {"cell": {"a": 3.88, "b": 13.118, "c": 3.828}, "sites": [["Ti", "2a", 0, 0, 0], ["Ti", "4i", 0, 0.3455, 0], ["Ti", "4j", 0, 0.1637, 0.5], ["Si", "2c", 0.5, 0, 0.5]], "relaxed_in": "r²SCAN", "before_relaxation": {"source": "a calculated one from the Alexandria database", "space_group": "Cmmm", "cell": {"a": 3.954, "b": 12.312, "c": 3.964}, "sites": [["Ti", "2a", 0, 0, 0], ["Ti", "4i", 0, 0.3381, 0], ["Ti", "4j", 0, 0.1609, 0.5], ["Si", "2c", 0.5, 0, 0.5]]}}, "notes_on_the_results": {"notes": ["Another structure of this formula, one from the Materials Project in space group R32, lies 22 meV per atom below the crystal. That structure has a formation energy of −0.304 eV per atom and 16.2 Å³ per atom, and is listed with 6 atoms in its primitive cell. On its own mesh of k-points, that structure's gap is zero in r²SCAN.", "Only some starts reach its moments, and DFT often gives such a metal moments that the real one lacks, so this one's may not be real."]}, "run_times": {"relaxation_and_ground_state": ["The learned potential PET-MAD, first guess at the structure, which DFT may not use (6 atoms): 15 s on 4 vCPUs (AMD EPYC).", "r²SCAN single point, 21 runs: from 6 s (6 atoms, 336 k-points, spin-polarised, light settings) to 93 s (12 atoms, 162 k-points, spin-polarised, light settings) on 4 vCPUs, summing to 9.7 min.", "r²SCAN single point, 14 runs (spin-polarised): from 9 s (12 atoms, 162 k-points, light settings) to 44 s (12 atoms, 192 k-points, light settings) on 16 vCPUs (AMD EPYC), summing to 4.4 min.", "r²SCAN relaxation, 5 runs (spin-polarised): from 16 s (6 atoms, 400 k-points, 7 steps) to 27 s (12 atoms, 240 k-points, 6 steps) on 16 vCPUs (AMD EPYC), summing to 1.8 min.", "r²SCAN single point, 2 runs (spin-polarised, light settings): 68 s (6 atoms, 336 k-points) and 3.5 min (12 atoms, 168 k-points) on 4 vCPUs (Intel Xeon).", "r²SCAN single point (12 atoms, 168 k-points, spin-polarised, light settings): 37 s on 16 vCPUs (AMD EPYC).", "r²SCAN single point with band energies (12 atoms, 540 k-points, bands at 208 k-points, spin-polarised): 40 s on 16 vCPUs (AMD EPYC).", "Together these used 3.0 vCPU-hours."]}}